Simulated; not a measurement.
{"formula": "CsHgAsO4", "space_group": "P2_1/m", "property": "refractive index and optical absorption", "method": {"name": "r²SCAN by independent particles, moved to HSE06's gap, without excitons, local fields, phonons or spin–orbit coupling", "program": "dft", "known_error": "In our tests on 54 crystals with direct gaps over 1.2 eV, it missed the refractive index measured below the gap by 3% on average, while Abbe numbers were about a quarter too high, and absorption near the edge was often only half the measured."}, "notes": ["Local fields, which are strong in a molecule or a molecular ion, would lower the index most along its bonds, and can halve the birefringence. If p, d or f levels of Hg form a band edge, spin–orbit coupling mixes them, which can brighten a weak or forbidden transition, though not one that parity forbids, and can shrink the spread between polarisations.", "The onsets share the error of HSE06's gap. In our tests on 150 semiconductors to which it gave 1 to 4 eV, HSE06 missed the measured gap by 0.3 eV on average, and was up to about 1 eV too narrow in ionic ones.", "The remaining notes are on the crystal's structure and ground state.", "The gap in r²SCAN is typically 20 to 30% too narrow, by our tests."], "caution": "The crystal's structure or ground state is in some doubt; see the notes after the results.", "structure": {"cell": {"a": 5.754, "b": 6.182, "c": 7.899, "beta": 107.44}, "sites": [["Cs", "2e", 0.1996, 0.25, 0.4309], ["Hg", "2e", 0.3043, 0.25, 0.9622], ["As", "2e", 0.7407, 0.25, 0.8331], ["O", "2e", 0.8667, 0.25, 0.6683], ["O", "2e", 0.9619, 0.25, 0.0324], ["O", "4f", 0.4557, 0.5373, 0.1781]], "relaxed_in": "r²SCAN", "starting_structure": "a calculated one from the Alexandria database"}, "values": {"refractive_index_at_long_wavelengths": 1.79, "electronic_permittivity": 3.21, "refractive_index_at_589_nm": 1.83, "refractive_index_at_589_nm_by_polarisation": {"at 38° from c": 1.78, "along b": 1.81, "at 21° from a": 1.9}, "birefringence_at_long_wavelengths": 0.108, "birefringence_at_589_nm": 0.12, "abbe_number": 27, "onset_of_direct_absorption_at_1_per_μm_eV": 3.85, "onset_above_band_gap_eV": 0.6, "onset_of_direct_absorption_at_10_per_μm_eV": 4.56, "direct_absorption_at_589_nm_per_μm": 0, "efficiency_of_an_ideal_solar_cell_0.5_μm_thick_by_direct_absorption_percent": 0.5}, "ground_state": {"method": "r²SCAN", "program": "dft", "energy_above_hull_meV_per_atom": 15, "magnetic_order": "none"}, "notes_on_the_results": {"notes": ["Every transition is moved up by 1.06 eV, which makes the least direct gap 3.28 eV, as in HSE06. The band gap in HSE06 is 3.25 eV, and without phonons nothing is absorbed between the two.", "The transition across r²SCAN's least direct gap, at Γ, is forbidden or nearly so: its Kane energy 2|p|²/m is under 0.01 eV. The first transition at that point whose mean Kane energy is 1 eV or more lies 1.02 eV higher.", "Direct absorption that is under 1 per μm, but can still matter in a thick piece, begins at the least direct gap of 3.28 eV.", "Some polarisation reaches 1 per μm at 3.70 eV, and at 4.17 eV all of them do, a spread of 0.47 eV. The first polarisation lies at 36° from c and the last at 30° from a, 79° apart.", "Up to 10 eV, the mean ε₂, smoothed by 0.1 eV, has peaks of 1.7 at 5.3 eV, 2.0 at 7.3 eV and 2.3 at 9.2 eV.", "The remaining notes are on the crystal's structure and ground state.", "The crystal lies 15 meV per atom above another structure of this formula, one built by analogy with a form of CsPbAsO₄, in space group P-1."]}, "run_times": {"this_property": ["HSE06 single point with band energies (14 atoms, 36 k-points, bands at 6 k-points): 25 s on 16 vCPUs (Intel Xeon).", "r²SCAN single point with independent-particle optics (14 atoms, 72 k-points, 36-point k-mesh for the optics, 121 bands, k·p interpolation between the k-points): 62 s on 4 vCPUs (Intel Xeon).", "r²SCAN single point with independent-particle optics (14 atoms, 72 k-points, 1 k-point for the optics, 23 empty bands): 31 s on 4 vCPUs (Intel Xeon).", "Together these used 13 vCPU-minutes."]}}